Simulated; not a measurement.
{"formula": "In2TeSe4", "space_group": "I4/m", "property": "refractive index and optical absorption", "method": {"name": "r²SCAN+rVV10 by independent particles, moved to HSE06's gap, without excitons, local fields, phonons or spin–orbit coupling", "program": "dft", "known_error": "In our tests on 54 crystals with direct gaps over 1.2 eV, it missed the refractive index measured below the gap by 3% on average, while Abbe numbers were about a quarter too high, and absorption near the edge was often only half the measured."}, "notes": ["Local fields, which are strong in a molecule or a molecular ion, would lower the index most along its bonds, and can halve the birefringence.", "The onsets share the error of HSE06's gap. In our tests on 150 semiconductors to which it gave 1 to 4 eV, HSE06 missed the measured gap by 0.3 eV on average, and was up to about 1 eV too narrow in ionic ones.", "Coordinates of k are in the reciprocal axes of the conventional cell.", "The remaining notes are on the crystal's structure and ground state.", "The gap in r²SCAN+rVV10 is typically 20 to 30% too narrow, by our tests."], "structure": {"cell": {"a": 7.566, "c": 6.967}, "sites": [["In", "4d", 0, 0.5, 0.25], ["Te", "2a", 0, 0, 0], ["Se", "8h", 0.1891, 0.3236, 0]], "relaxed_in": "r²SCAN+rVV10", "starting_structure": "a calculated one from the Alexandria database"}, "values": {"refractive_index_at_long_wavelengths": 3.06, "electronic_permittivity": 9.39, "refractive_index_at_589_nm": 3.72, "refractive_index_at_589_nm_by_polarisation": {"across c": 4.04, "along c": 2.97}, "birefringence_at_long_wavelengths": 0.57, "birefringence_at_589_nm": 1.069, "abbe_number": null, "onset_of_direct_absorption_at_1_per_μm_eV": 2.21, "onset_above_band_gap_eV": 0.16, "onset_of_direct_absorption_at_10_per_μm_eV": 2.41, "direct_absorption_at_589_nm_per_μm": 0, "efficiency_of_an_ideal_solar_cell_0.5_μm_thick_by_direct_absorption_percent": 16.5}, "ground_state": {"method": "r²SCAN+rVV10", "program": "dft", "energy_above_hull_meV_per_atom": 0, "magnetic_order": "none"}, "notes_on_the_results": {"notes": ["Every transition is moved up by 0.36 eV, which makes the least direct gap 2.21 eV, as in HSE06. The band gap in HSE06 is 2.05 eV, and without phonons nothing is absorbed between the two.", "The transition across r²SCAN+rVV10's least direct gap, at a point near k = (0.28, 0.15, 0.02), is allowed: its Kane energy 2|p|²/m is 2.1 eV, as a mean over polarisations (3.0 across c and 0.16 along c).", "The polarisations' onsets lie close together: their spread, from where one reaches 1 per μm to where all do, is 0.07 eV.", "Up to 9 eV, the mean ε₂, smoothed, has a peak of 18 at 3.6 eV.", "The mean index rises by 0.5702 from 656 to 486 nm, for an Abbe number of 4.8, which doesn't count, since the crystal absorbs at or near those wavelengths.", "Sunlight (AM1.5G) offers 13.5 mA/cm² above the band gap of 2.05 eV, of which a film 500 nm thick on a mirror, with no reflection at its front, absorbs 10.3. With only the radiative loss of a perfect absorber with that gap, a film's efficiency would be 16.5%."]}, "run_times": {"this_property": ["HSE06 single point with band energies (7 atoms, 45 k-points, bands at 8 k-points): 38 s on 16 vCPUs (AMD EPYC).", "r²SCAN+rVV10 single point with independent-particle optics, 2 runs (7 atoms, 96 k-points): 19 s (1 k-point for the optics, 14 empty bands) and 2.4 min (36 empty bands) on 4 vCPUs (AMD EPYC).", "Together these used 21 vCPU-minutes."]}}